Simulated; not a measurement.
{"step": "AlH(CH3)2* → Al(CH3)2* + H*", "covered_by": "Al*, 16 in the cell, or 14.9 a nm²", "face": "RuAl(100)", "about": "Part of a network of reactions for the thermal atomic layer deposition of RuAl on itself. The slab was cut from the crystal at rev-vdW-DF2's lattice (a = 2.993 Å), and is 8.8 Å thick, with its lowest 57% of atoms held and Al outermost. In rev-vdW-DF2 it had the lowest surface energy of 8 endings of 5 low-index faces that aren't polar, each in its smallest cell, at chemical potentials midway between those of the film's equilibria with its two neighbouring solids. In rev-vdW-DF2's tests of this slab with Cl, CO and an adatom, a finer k-mesh than the energies' moved an energy of adsorption by up to 0.02 eV (0.9%), a wider cell (where the site was the same) by 0.02 eV (0.9%), and more held layers by 0.02 eV (1.2%), where the percentages are of those energies' mean size.", "method": "Plane-wave PAW DFT in our DFT code. rev-vdW-DF2 made the structures and vibrations, from starts that learned potentials proposed, and r²SCAN+rVV10, optB88-vdW and RPBE are single points on those structures. optB88-vdW is close kin to rev-vdW-DF2, so their agreement shows little. RPBE has no dispersion, so it binds large fragments too weakly, to the slab and to each other. A star marks what is adsorbed. Energies are electronic, with no zero-point energy unless they say so. PET-MAD ran with D3 dispersion. The slab is Al48Ru36, with its lowest 48 atoms held, in a cell of 1.07 nm² by 30 Å, with a dipole correction. Its k-mesh is 2×2 shifted for structures and 3×3 for energies, which are extrapolated from a Gaussian smearing of 0.2 eV. Each energy had a search for lower electronic states. rev-vdW-DF2's also tested for a magnet, and the other methods have spin only where it found one. In a bond or a structure the slab's atoms are marked (s) and the layer's (l), and z is from the slab's highest atom under the layer alone. Atoms count as bonded within 1.22 times the sum of their covalent radii plus 0.1 Å, and hollows of different stacking aren't told apart. Wavenumbers are with the slab held still, so by the reduced mass the stretch of a bond to one of its atoms is too low, by up to about half where that atom is much the lighter. The layer is held still too, so the stretch of a heavy atom's bond to one of its light atoms can be several times too low. The layer serves as the surface. Its atoms stay near their places in the lowest arrangement found in which all touch the slab, and none of the slab's moves by over about 1.8 Å. Each energy is taken against that layer alone. Whatever the equation names is added to the whole layer. Whether such a layer would form, or last at a process's temperature, isn't tested here. Each reactant and product is at its lowest found, in a cell of its own with the whole layer.", "the_layer_alone_in_rev-vdW-DF2": {"copies_by_their_bonds": {"Al to 4 Al and 1 Ru": 8, "Al to 4 Al": 4, "no bond to the slab": 4}, "contacts_of_bonding_length_between_copies": {"Al–Al": 40}}, "search": "The learned potential PET-MAD began 18 scans and 40 guesses with the bonds half made, and refined the lowest. DFT tried 2 of its lowest paths, and a lower one may exist. Moves between sites are taken to be faster than the step.", "known_errors": ["Against 15 barriers of small molecules on Ru, Rh, Ir and NiAl, derived from measurements (three are those of functionals that match molecular beams, one of them RPBE), the mean absolute error was 0.41 eV (46% of the mean size) in rev-vdW-DF2, 0.50 (55%) in r²SCAN+rVV10, 0.35 (39%) in optB88-vdW and 0.16 (18%) in RPBE. On average rev-vdW-DF2 put the 7 from the gas 0.56 eV (77%) too low, the 5 splittings on the surface 0.29 eV (31%) too low and the 3 recombinations 0.28 eV (22%) too high. In rev-vdW-DF2, 29 differences between them of over 0.2 eV (0.87 on average) were 58% off, and 86% had the right sign. So rev-vdW-DF2 missed our pass mark (0.2 eV and 25%, with differences under 50% off and 85% right in sign). RPBE met it. Trends between faces are barely tested. No measured case had a halogen, a precursor or a large ligand, or was on Mo or a silicide.", "In all 26 whole reactions that were checked against tabulated enthalpies (of metal halides, carbonyls and RuO₄), all four methods put the way from the gaseous precursor to the film too far uphill, by a mean 1.6 to 1.9 eV a molecule (47% to 57% of the mean size). Their spread doesn't show this error, and how it's shared among the steps is unknown.", "That check is of clean faces. Among spectators only two values were checked, water's binding among O on Ru and CO's barrier to burning among O on Rh (with 0.44 of a layer, against the measured 0.5), and the mean absolute error was 0.18 eV (20% of the mean size) in rev-vdW-DF2, 0.33 (37%) in r²SCAN+rVV10, 0.18 (21%) in optB88-vdW and 0.27 (30%) in RPBE. These are too few for a pass.", "A lower arrangement may exist. A fragment that is no step's reactant has seldom had such a start.", "Of 161 random states and tops on covered faces, a search twice as long from another seed found one lower by over 0.1 eV for 29 (18%), by 1.12 eV at most, and only a higher one for 25. It found one for 1 of the 2 that had none.", "In 14 random cases with no spin in the narrower cells, VASP's r²SCAN+rVV10 gave the saddles' heights over their two ends within 0.008 eV of this program's on average (1.0% of their mean size), and 0.04 eV at worst."], "outcome": "The top is a saddle that was converged on DFT's forces, with a negative curvature along its mode. DFT relaxations from its two sides gave the structures before and after it. Those could stop at 0.05 eV/Å, so either may be a shelf and no true minimum.", "top_above_the_reactants_eV": {"covered": {"rev-vdW-DF2": 0.34, "r²SCAN+rVV10": 0.34, "optB88-vdW": 0.39, "RPBE": 0.56, "range": "0.22 eV, 54% of their mean size (0.05 eV without RPBE)"}, "clean": {"rev-vdW-DF2": 1.08, "r²SCAN+rVV10": 1.28, "optB88-vdW": 1.05, "RPBE": 1.0}}, "top_above_the_free_molecule_eV": {"covered": {"rev-vdW-DF2": -1.12, "r²SCAN+rVV10": -1.38, "optB88-vdW": -1.12, "RPBE": -0.38, "range": "1.00 eV, 100% of their mean size (0.26 eV without RPBE)", "signs": "agree"}, "clean": {"rev-vdW-DF2": -0.91, "r²SCAN+rVV10": -0.96, "optB88-vdW": -0.92, "RPBE": -0.28}}, "top_above_the_products_eV": {"covered": {"rev-vdW-DF2": 0.21, "r²SCAN+rVV10": 0.2, "optB88-vdW": 0.27, "RPBE": 0.46, "range": "0.26 eV, 91% of their mean size (0.07 eV without RPBE)"}, "clean": {"rev-vdW-DF2": 0.23, "r²SCAN+rVV10": 0.22, "optB88-vdW": 0.24, "RPBE": 0.24}}, "reaction_energy_eV": {"covered": {"rev-vdW-DF2": 0.12, "r²SCAN+rVV10": 0.14, "optB88-vdW": 0.12, "RPBE": 0.11, "range": "0.03 eV, 24% of their mean size (0.02 eV without RPBE)", "signs": "agree"}, "clean": {"rev-vdW-DF2": 0.85, "r²SCAN+rVV10": 1.06, "optB88-vdW": 0.81, "RPBE": 0.76}}, "rise_of_the_top_from_the_clean_face_eV": {"rev-vdW-DF2": -0.21, "r²SCAN+rVV10": -0.42, "optB88-vdW": -0.19, "RPBE": -0.09, "range": "0.33 eV, 145% of their mean size (0.23 eV without RPBE)", "signs": "agree"}, "rates": {"about": "By transition-state theory, at kT/h over the highest in free energy of the top and the two sides, with no tunnelling, diffusion or count of equivalent paths. Where two fragments meet, a constant is per site, and is to be multiplied by both coverages. The adsorbate's atoms vibrate harmonically on a rigid slab, with imaginary modes and those under 50 cm⁻¹ raised to that, which understates the entropy of what is loosely bound. They leave out the layer's own vibrations and the entropy of its arrangements.", "°C": [200, 300, 400], "forward": {"rev-vdW-DF2_zero_point_change_to_the_top_eV": -0.05, "rev-vdW-DF2_prefactor_over_the_top_at_300_°C_per_s": "2.2e+12", "log10_rate_constant_per_s": {"rev-vdW-DF2": [9.2, 9.8, 10.2], "r²SCAN+rVV10": [9.2, 9.8, 10.2], "optB88-vdW": [8.7, 9.4, 9.8], "RPBE": [6.8, 7.8, 8.5], "range": [2.4, 2.0, 1.7], "range_without_RPBE": [0.5, 0.4, 0.4]}}, "backward": {"rev-vdW-DF2_zero_point_change_to_the_top_eV": -0.02, "rev-vdW-DF2_prefactor_over_the_top_at_300_°C_per_s": "1.8e+12", "log10_rate_constant_per_s": {"rev-vdW-DF2": [10.1, 10.5, 10.8], "r²SCAN+rVV10": [10.3, 10.7, 10.9], "optB88-vdW": [9.5, 10.0, 10.4], "RPBE": [7.6, 8.4, 9.0], "range": [2.7, 2.3, 1.9], "range_without_RPBE": [0.8, 0.7, 0.5]}}, "from_the_gas": {"about": "Of an ideal gas that is trapped at every collision, and then either leaves or takes this step, on 15 sites a nm².", "collisions_per_site_and_s_at_10_Pa": [11000.0, 9600.0, 8900.0], "log10_chance_per_collision": {"rev-vdW-DF2": [0.0, 0.0, 0.0], "r²SCAN+rVV10": [0.0, 0.0, 0.0], "optB88-vdW": [0.0, 0.0, 0.0], "RPBE": [-1.1, -1.6, -2.0], "range": [1.1, 1.6, 2.0], "range_without_RPBE": [0.0, 0.0, 0.0]}}}, "in_rev-vdW-DF2": {"apart": {"AlH(CH3)2*": "Al to 2 Al; H to 1 Al", "Al(CH3)2*": "Al to 2 Al", "H*": "H to 1 Al"}, "along_the_path": {"before": {"eV_against_the_top_on_the_structures_mesh": -0.06, "parting_Al1–H10_Å": 1.89, "bonded": "Al to 3 Al; H to 1 Al"}, "top": {"eV_against_the_top_on_the_structures_mesh": 0.0, "parting_Al1–H10_Å": 2.48, "bonded": "Al to 3 Al; H to 1 Al"}, "after": {"eV_against_the_top_on_the_structures_mesh": -0.08, "parting_Al1–H10_Å": 3.62, "bonded": "Al to 2 Al; H to 1 Al"}}, "at_the_top": {"bonds_to_the_slab_Å": {"Al1–Al(l)": [2.76, 2.84, 3.17], "H10–Al(l)": [1.62]}, "own_bonds_Å": {"Al1–C2": 1.98, "Al1–C6": 1.98}, "bader_charge_e": -0.43, "bader_charges_e": {"Al1": 1.75, "C2": -0.72, "C6": -0.71}, "work_function_eV": {"the_layer_alone": 4.3, "with_it": 4.39}, "wavenumbers_cm-1": "125i 57 89 93 111 129 140 145 197 301 496 541 566 590 634 648 694 1153 1160 1383 1386 1388 1394 1690 2909 2912 2982 2983 2998 3003", "structure_Å": "Al1 0.00 0.00 4.16; C2 -0.91 -1.31 5.33; H3 -0.13 -1.80 5.95; H4 -1.61 -0.82 6.02; H5 -1.45 -2.10 4.79; C6 1.43 1.10 4.99; H7 1.05 1.40 5.99; H8 2.33 0.48 5.15; H9 1.73 2.01 4.46; H10 -1.38 2.00 4.65; Al(l) -1.53 2.58 3.15; Al(l) -1.19 0.24 1.69; Al(l) 1.21 -1.27 1.93"}}, "doubts": ["Some of these results are doubtful; see the notes after them."], "notes_on_the_results": {"doubts": ["The layer itself may not last. In rev-vdW-DF2 a structure of it in which a copy rose out of contact with the slab lay 0.46 eV lower, and was set aside."]}, "run_times": ["a search for a fragment's layers with the learned potential PET-MAD (108 atoms): 731 s on 16 vCPUs (AMD EPYC).", "anneals by molecular dynamics, and relaxations with a learned potential, and not DFT (100 atoms): 118 s on one shared H100.", "relaxations with a learned potential, and not DFT (100 atoms): 1 s on one shared H100.", "rev-vdW-DF2 relaxation of a slab in our DFT code, 5 runs (100 atoms): 37 to 138 s each on 16 vCPUs (AMD EPYC, Intel Xeon).", "rev-vdW-DF2 single point on a slab in our DFT code, with a search for lower electronic states, 4 runs (100 to 110 atoms): 21 to 1,519 s each on 16 vCPUs (AMD EPYC, Intel Xeon).", "a search for a fragment's poses with the learned potential PET-MAD (110 atoms): 1,181 s on 16 vCPUs (AMD EPYC).", "a search for a step's saddles with the learned potential PET-MAD (110 atoms): 889 s on 16 vCPUs (Intel Xeon).", "rev-vdW-DF2 search for a saddle and its ends in our DFT code, with the learned potential PET-MAD choosing the steps (110 atoms): 1,547 s on 16 vCPUs (Intel Xeon).", "r²SCAN+rVV10 single point on a slab in our DFT code, with a search for lower electronic states, 2 runs (100 to 110 atoms): 180 to 263 s each on 16 vCPUs (Intel Xeon).", "optB88-vdW single point on a slab in our DFT code, with a search for lower electronic states, 2 runs (100 to 110 atoms): 49 to 52 s each on 16 vCPUs (AMD EPYC).", "RPBE single point on a slab in our DFT code, with a search for lower electronic states, 2 runs (100 to 110 atoms): 59 to 111 s each on 16 vCPUs (Intel Xeon).", "rev-vdW-DF2 force constants of an adsorbate by finite differences in our DFT code, 2 runs (110 atoms): 868 to 1,494 s each on 16 vCPUs (Intel Xeon)."]}